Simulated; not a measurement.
{"formula": "Rb2NaI3", "space_group": "Immm", "property": "refractive index and optical absorption", "method": {"name": "r²SCAN+rVV10 by independent particles, moved to HSE06's gap, without excitons, local fields, phonons or spin–orbit coupling", "program": "dft", "known_error": "In our tests on 54 crystals with direct gaps over 1.2 eV, it missed the refractive index measured below the gap by 3% on average, while Abbe numbers were about a quarter too high, and absorption near the edge was often only half the measured."}, "notes": ["If p, d or f levels of I form a band edge, spin–orbit coupling mixes them, which can shrink the spread between polarisations.", "The onsets rest on HSE06's gap, which is too narrow in such halides, and leave out excitons, which lower a real edge and so take back part of that error. In our tests on five, that gap lay from 1.5 eV under the measured edge of absorption to 0.3 above it.", "The remaining notes are on the crystal's structure and ground state.", "The gap of a halide in r²SCAN+rVV10 is typically 25 to 35% too narrow, by our tests.", "With spin–orbit coupling a gap in r²SCAN+rVV10 is usually too narrow, so it needn't be nearer the real one than the gap without."], "caution": "Some of these results are doubtful; see the notes after them.", "values": {"refractive_index_at_long_wavelengths": 1.74, "electronic_permittivity": 3.04, "refractive_index_at_589_nm": 1.79, "refractive_index_at_589_nm_by_polarisation": {"along a": 1.78, "along b": 1.78, "along c": 1.79}, "birefringence_at_long_wavelengths": 0.006, "birefringence_at_589_nm": 0.007, "abbe_number": 26, "onset_of_direct_absorption_at_1_per_μm_eV": 4.71, "onset_above_band_gap_eV": 0.08, "onset_of_direct_absorption_at_10_per_μm_eV": 5.59, "direct_absorption_at_589_nm_per_μm": 0, "efficiency_of_an_ideal_solar_cell_0.5_μm_thick_by_direct_absorption_percent": 0.0}, "structure": {"cell": {"a": 4.866, "b": 7.101, "c": 15.023}, "sites": [["Rb", "4i", 0, 0, 0.3272], ["Na", "2a", 0, 0, 0], ["I", "2d", 0.5, 0, 0.5], ["I", "4j", 0.5, 0, 0.1453]], "relaxed_in": "r²SCAN+rVV10", "starting_structure": "a calculated one from the Alexandria database"}, "ground_state": {"method": "r²SCAN+rVV10", "program": "dft", "energy_above_hull_meV_per_atom": 28, "magnetic_order": "none"}, "notes_on_the_results": {"notes": ["Every transition is moved up by 0.46 eV, which makes the least direct gap 4.63 eV, as in HSE06. That is also its band gap.", "The transition across r²SCAN+rVV10's least direct gap, at Γ, is allowed: its Kane energy 2|p|²/m is 1.78 eV, as a mean over polarisations (5.3 along a, 0.00 along b and 0.00 along c). Another strong transition lies only 0.09 eV higher, and isn't counted.", "Some polarisation reaches 1 per μm at 4.66 eV, and at 4.76 eV all of them do, a spread of 0.10 eV. By axis, it is first reached at 4.66 eV along a, 4.70 eV along b and 4.76 eV along c.", "Up to 12 eV, the mean ε₂, smoothed by 0.1 eV, has peaks of 5.5 at 6.5 eV, 5.2 at 7.2 eV and 4.9 at 8.7 eV.", "Spin–orbit coupling, which is left out, narrows the least direct gap by 0.32 eV, and may move the onsets by as much."]}, "run_times": {"this_property": ["HSE06 single point with band energies (6 atoms, 32 k-points, bands at 3 k-points): 9 s on 16 vCPUs (Intel Xeon).", "r²SCAN+rVV10 single point with independent-particle optics (6 atoms, 64 k-points, 32-point k-mesh for the optics, 83 bands, k·p interpolation between the k-points): 38 s on 4 vCPUs (Intel Xeon).", "r²SCAN+rVV10 single point with independent-particle optics (6 atoms, 64 k-points, 1 k-point for the optics, 20 empty bands): 33 s on 4 vCPUs (Intel Xeon).", "Together these used 7.1 vCPU-minutes."]}}